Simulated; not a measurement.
{"material": "amorphous Si₈₃B₁₇ oxide", "nominal_atomic_percent": {"B": 5.83, "O": 65.69, "Si": 28.47}, "how_its_cells_were_made": "The learned potential PET-MAD-S 1.6 cooled 6 melts of about 102 atoms (starting temperature 4300 to 4500 K) at 120 K/ps, with its pressure corrected to DFT's, to 45% of their starting temperature, and then to 300 K in a few ps. VASP, in r²SCAN+rVV10 without spin, then relaxed each glass's atoms and volume at 0 K. Springs kept the hot anions from pairing. So fast a quench leaves more disorder than a real glass has, and the composition may really crystallise or unmix.", "cell": "Number 6 of 6. One cell's values scatter about the glass's.", "atoms_in_the_cell": {"B": 6, "O": 67, "Si": 29}, "structure": {"method": "A learned potential's quench, last relaxed in r²SCAN+rVV10 by our DFT code.", "cubic_cell_side_angstrom": 11.635, "positions_angstrom": {"B": [[1.07, 3.54, 10.02], [2.85, 2.04, 3.81], [9.35, 8.45, 6.85], [2.31, 2.2, 8.29], [6.24, 10.64, 2.43], [11.22, 0.27, 1.42]], "O": [[6.35, 6.49, 8.7], [9.03, 8.29, 5.52], [6.62, 1.61, 0.4], [6.57, 3.43, 10.24], [7.53, 4.07, 1.13], [3.63, 9.46, 10.81], [0.23, 4.19, 1.73], [1.58, 2.44, 9.4], [11.05, 8.83, 3.87], [7.53, 10.37, 8.3], [5.95, 10.8, 6.31], [9.31, 0.23, 7.06], [10.48, 6.36, 4.53], [9.28, 4.26, 3.3], [9.47, 11.59, 9.64], [2.28, 5.21, 5.75], [4.13, 10.75, 4.43], [7.99, 3.87, 8.06], [2.38, 3.26, 4.06], [0.08, 4.18, 4.58], [8.72, 7.65, 7.78], [11.09, 11.15, 2.54], [4.52, 3.83, 5.71], [5.11, 3.62, 1.02], [10.71, 8.02, 1.04], [0.13, 3.28, 10.96], [5.06, 9.67, 8.63], [1.45, 4.82, 9.7], [1.08, 9.11, 11.24], [5.39, 11.42, 10.55], [8.27, 10.42, 0.05], [3.74, 1.91, 2.77], [4.11, 5.52, 7.67], [3.95, 1.46, 0.28], [5.37, 11.3, 1.61], [0.23, 1.5, 1.45], [5.37, 1.38, 5.29], [1.75, 6.05, 0.43], [2.32, 7.4, 9.73], [6.52, 11.11, 3.7], [2.7, 3.22, 7.47], [6.83, 9.5, 1.97], [2.41, 1.03, 4.61], [6.42, 8.32, 6.87], [4.4, 5.55, 10.42], [2.61, 0.89, 8.01], [9.54, 5.69, 1.16], [9.77, 2.99, 1.0], [9.5, 4.33, 5.91], [1.55, 10.31, 3.86], [6.17, 8.97, 10.99], [7.37, 5.83, 6.38], [10.7, 11.48, 0.24], [2.0, 9.97, 8.85], [10.96, 11.07, 5.17], [10.25, 9.26, 10.42], [8.91, 7.63, 2.93], [2.58, 3.68, 1.13], [2.35, 10.59, 6.33], [7.11, 3.3, 5.64], [0.22, 11.45, 7.62], [11.55, 6.89, 10.42], [1.9, 5.56, 3.08], [5.65, 2.73, 7.75], [8.13, 7.77, 0.46], [10.25, 9.41, 7.21], [7.54, 1.36, 8.77]], "Si": [[8.44, 0.08, 8.43], [6.48, 3.23, 0.25], [4.91, 5.84, 9.03], [9.68, 10.68, 10.94], [2.25, 9.0, 10.12], [9.86, 7.81, 4.22], [5.65, 2.75, 6.1], [1.67, 4.94, 1.59], [11.37, 2.92, 0.84], [6.94, 2.84, 8.77], [9.03, 4.25, 1.68], [1.8, 11.14, 7.75], [9.32, 7.26, 1.41], [8.01, 4.33, 6.49], [6.23, 9.8, 7.52], [3.37, 4.45, 6.68], [7.32, 9.16, 0.46], [10.61, 10.94, 6.74], [3.82, 2.7, 1.34], [5.34, 0.61, 0.3], [1.62, 4.61, 4.39], [11.57, 10.35, 3.85], [2.6, 11.07, 4.81], [11.3, 8.3, 11.19], [10.22, 4.77, 4.53], [7.23, 7.05, 7.43], [5.51, 11.44, 4.91], [5.07, 9.87, 10.24], [1.42, 6.24, 10.47]]}}, "density": {"method": "The volume that VASP's r²SCAN+rVV10 gave after the learned potential's quench.", "known_error": "It was 4% from the measured density (root mean square) in 45 oxide glasses and dense films.", "caution": "Some of these results are doubtful; see the notes after them.", "g_per_cm3": 2.06, "notes_on_the_results": {"caution": ["In this cell, 9.3% of the volume lies over 2.2 Å from any atom, where another cell of this glass has 3%. Such holes can put the density, the conductivity and the dielectric constants far under a dense film's."]}}, "thermal_conductivity": {"method": "Calculated by the harmonic theory of Allen and Feldman, in r²SCAN+rVV10 without spin, by our plane-wave PAW DFT code. That relaxed the cell's atoms again at its volume, to 0.003 eV/Å, and found its force constants by perturbation theory, at 500 eV and Γ. They were interpolated to 4×4×4 wavevectors, with the long-ranged forces of the Born charges. A mode's diffusivity sums its couplings to the others by the heat flux, and we gave that sum's delta function a Gaussian's standard deviation of 1.5 meV, which is four spacings of the lower half of the modes. The modes have Bose–Einstein statistics, and the structure is frozen at every temperature. Anharmonicity, the long free paths of sound waves, any electrons' heat and a film's interfaces are left out.", "known_error": "It usually reads low, and it failed its check on films. For about 55 bulk oxide glasses at room temperature, it gave a median 0.8 of the measured value, and 0.65 to 1.1 for eight in ten. About a quarter of those were measured as diffusivities, which we multiplied by our own heat capacities. For 19 oxide and nitride films the median was 0.8 too, but that range was 0.5 to 1.6, and it predicted the changes between one laboratory's films no better than assuming none. In–Zn and In–Ga–Zn oxides read 0.45 to 0.75, and no oxide of Hf or Zr could be checked. Other temperatures are nearly unchecked, and the cold values can be much lower still, as Si₃N₄'s was at 100 K.", "at_300_k_w_per_m_k": 0.846, "along_x_y_and_z_at_300_k_w_per_m_k": [0.807, 0.875, 0.856], "by_temperature_w_per_m_k": {"100 K": 0.431, "150 K": 0.588, "200 K": 0.701, "250 K": 0.783, "300 K": 0.846, "400 K": 0.933, "500 K": 0.989, "600 K": 1.03}}, "dielectric_response": {"method": "Perturbation theory in r²SCAN+rVV10 by our DFT code, on a shifted 2×2×2 mesh, with the ions' part from the harmonic modes at Γ. One soft mode can dominate that part in a cell.", "known_error": "These weren't themselves checked against measurements. In 356 oxide cells both constants were a median 2% above those of a method in VASP, whose static constant erred by about 25% against measured oxides. That one was 1.6 to 1.8 times too high for five of nine films with much La or Zr, and only 0.4 to 0.6 of the four highest measured constants, those of Nb₂O₅, SrTa₂O₆, LaLuO₃ and a bismuth borate.", "electronic_dielectric_constant": 2.08, "static_dielectric_constant": 3.63, "mean_born_charges_e": {"B": 2.29, "O": -1.58, "Si": 3.18}}, "run_times": ["r²SCAN+rVV10 relaxation, perturbation theory with a field and Allen–Feldman sums in our DFT code (102 atoms): 426 s on 16 vCPUs (AMD EPYC)."]}